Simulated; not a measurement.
{"material": "amorphous SiO₂/largely crystalline HfO₂ with an oxide layer of 75% Ge and 25% In", "family": "dipole layers between amorphous silica and largely crystalline hafnia", "design": {"dopant": "In", "codopant": "Ge", "share": 75}, "added_cations_1e14_per_cm2": {"Ge": 5.44, "In": 1.81}, "method": "Learned potentials made this structure. NEP89 quenched the two films, and PET-MAD relaxed them, and then, with every mass set to 25 u, melted the middle of the stack at 5000 K, held it at 3200 K for 4.5 ps, cooled it to 1400 K in 9 ps and then to 100 K, and relaxed it. r²SCAN at 500 eV (PAW, Γ point, dipole correction) then relaxed it for up to 12 steps, towards 0.12 eV/Å. Atoms tagged 0 stayed where the potentials put them, and those tagged 2 moved as one body. The undoped stacks' and crystalline oxides' values were calculated beforehand in the DFT code, with the same PAW files. A threshold shift is the vacuum step of a blank, which is the same stack with a layer of HfO₂, less this stack's.", "check_against_measurements": "This method missed its check: for six elements, differences between mean shifts were 0.32 V off, where 0.25 was allowed and predicting no change gives 0.44. That supports a large change's direction, and not its size. The other quantities are unchecked. No measured shift was compared for Ge. No measured shift was compared for In.", "limits": "There is no silicon channel, gate metal or fixed charge, and the layer was put at the interface by hand. The potentials have no explicit long-range electrostatics. PET-MAD's energies favour large dipoles more than r²SCAN's do, so it probably exaggerates differences between layers. The slab's free faces can set its gap. The melt's height is fixed by an assumed volume for each oxide, which the added thickness mostly repeats.", "note": "This is one small glass. Its step scatters from glass to glass by 0.6 to 1.2 V, depending on the layer, so only the mean of many is a prediction. A state's shares are as the DFT code divides it among the atoms, and another division would give other shares.", "zero_of_the_shifts": "The blank only adds HfO₂ to HfO₂, which should shift nothing, yet its vacuum step lies 0.26 ± 0.05 V from that of the stack with no layer, for an unknown cause. So the zero of these shifts is unsure by about that much, and those from the blank were mostly more negative than the measured ones. This layer's mean shift is negative from the blank and positive from the stack with no layer, so the calculation doesn't show which way it moves a threshold.", "threshold_shift_of_all_cells_V": {"mean": -0.107, "standard_error": 0.071, "cells": 124, "mean_from_the_stack_with_no_layer": 0.168}, "r2SCAN": {"vacuum_step_hafnia_less_silica_eV": -1.052, "slab_gap_eV": 3.183, "highest_filled_state_shares": {"O": 0.96, "Si": 0.0, "Hf": 0.04, "Ge": 0.0, "In": 0.0}, "lowest_empty_state_shares": {"O": 0.55, "Si": 0.03, "Hf": 0.04, "Ge": 0.08, "In": 0.29}, "threshold_shift_V": -0.243, "largest_force_left_eV_per_angstrom": 0.065, "dopants": {"Ge": {"effective_coordination_number": 4.06, "oxygen_bond_angstrom": 1.76, "share_of_its_oxygens_on_Si": 0.36, "share_of_its_oxygens_on_Hf": 0.45}, "In": {"effective_coordination_number": 4.07, "oxygen_bond_angstrom": 2.079, "share_of_its_oxygens_on_Si": 0.38, "share_of_its_oxygens_on_Hf": 0.25}}, "Si_O_Si_bridges": 42, "oxygens_on_one_Si": 12, "O_O_bonds": 0}, "structure_from_the_learned_potentials": {"cell_angstrom": [10.5, 10.5, 29.0], "elements": "O O Si O O O O Si O O O Si O O O Si O Si Si O O O O O O O Si O Si Si O O O Si O O Si O Si O Si O O O O Si O O Si O Si O O O O Si O O Si O O Si Si O O Si Si O Si Si O O O O Hf O O O O O O O O O Hf Hf O Hf Hf O O Hf O Hf O O O Hf O Hf Hf O O O O O O Hf Hf O O O Hf Hf O O Hf O Hf O O Hf O O O Hf O O O O Hf Hf O Hf O O O Hf O O O O Hf Hf Ge In Ge O In Ge O O Ge O O O O O Ge O O O O O Ge O O", "tags": "10001001100001100100101100100110101011111001100111110011100001001111001122121112221222121112211211212121222122111212121122221221111222112111212111111111111111111111111", "positions_angstrom": [[6.406, 9.206, 9.826], [10.329, 9.98, 5.416], [3.38, 1.358, 6.119], [6.757, 5.049, 8.313], [0.623, 9.254, 9.996], [6.169, 8.656, 5.616], [4.841, 9.188, 7.798], [4.41, 6.748, 13.158], [7.261, 3.588, 12.612], [3.032, 5.545, 5.191], [8.821, 7.913, 5.492], [7.364, 7.682, 6.159], [7.902, 3.769, 6.344], [4.586, 7.132, 11.623], [3.134, 2.207, 10.39], [0.332, 0.782, 6.234], [10.494, 8.426, 7.524], [4.131, 2.114, 9.127], [10.331, 9.633, 8.613], [9.469, 2.91, 8.34], [8.955, 4.23, 10.502], [4.723, 3.605, 8.94], [4.464, 6.312, 9.202], [5.158, 0.89, 9.476], [10.488, 4.592, 6.636], [1.016, 7.548, 5.225], [10.145, 3.535, 9.652], [3.54, 8.05, 5.853], [9.413, 3.357, 6.779], [3.782, 7.382, 10.26], [9.915, 3.843, 12.891], [0.295, 0.471, 7.838], [0.247, 2.372, 10.634], [10.304, 8.426, 5.894], [2.203, 7.178, 10.487], [1.853, 0.997, 5.798], [1.106, 8.179, 11.154], [8.206, 7.655, 10.438], [3.463, 2.126, 11.992], [9.82, 3.188, 15.808], [10.072, 4.852, 15.762], [9.912, 2.078, 5.912], [6.963, 6.157, 5.856], [5.951, 4.895, 10.844], [0.798, 4.575, 9.114], [3.625, 4.202, 5.957], [1.872, 6.428, 7.356], [1.529, 8.888, 12.567], [7.721, 8.568, 9.196], [3.851, 8.995, 10.028], [5.464, 4.993, 9.322], [1.113, 5.064, 15.325], [3.558, 1.579, 7.726], [3.666, 2.724, 5.267], [4.654, 3.165, 12.382], [5.032, 9.793, 9.274], [3.811, 0.629, 12.375], [4.324, 0.111, 5.652], [2.386, 6.914, 5.872], [5.187, 4.408, 6.324], [7.48, 7.823, 7.759], [8.863, 7.273, 11.855], [4.714, 9.126, 6.197], [2.556, 3.998, 7.18], [10.425, 7.139, 11.54], [8.597, 4.351, 12.077], [5.802, 4.276, 12.332], [5.478, 5.493, 13.395], [6.7, 4.818, 6.701], [1.29, 4.928, 7.592], [8.223, 5.886, 12.319], [8.766, 9.778, 8.963], [6.392, 5.692, 23.745], [1.142, 8.446, 21.984], [3.084, 3.19, 18.477], [1.134, 5.718, 21.793], [4.007, 5.304, 15.76], [2.79, 1.756, 19.856], [8.012, 1.025, 14.818], [4.646, 8.448, 21.973], [4.644, 0.473, 21.788], [6.392, 0.442, 23.74], [2.877, 6.203, 13.435], [2.889, 5.694, 23.739], [9.894, 9.566, 22.282], [8.14, 1.729, 23.377], [2.981, 4.568, 20.197], [8.141, 6.978, 23.375], [1.21, 0.422, 19.72], [5.02, 2.082, 18.801], [9.107, 5.689, 14.782], [4.642, 1.731, 23.371], [4.64, 3.197, 21.982], [4.453, 0.43, 19.726], [8.256, 2.661, 18.765], [9.892, 8.131, 23.809], [0.524, 1.761, 18.465], [6.327, 8.87, 18.341], [6.39, 8.133, 23.796], [4.712, 5.857, 19.717], [4.642, 6.983, 23.366], [8.094, 7.812, 18.196], [6.39, 2.883, 23.806], [5.223, 0.547, 15.243], [1.138, 3.194, 21.982], [9.889, 5.689, 23.745], [8.148, 8.443, 21.984], [9.981, 8.399, 18.337], [9.887, 4.313, 22.275], [9.888, 2.881, 23.802], [1.11, 7.3, 18.11], [9.976, 4.483, 20.064], [7.966, 6.112, 19.591], [2.888, 4.314, 22.275], [9.849, 6.969, 19.779], [2.895, 8.132, 23.796], [2.961, 8.212, 17.815], [9.895, 0.44, 23.754], [9.986, 3.422, 18.356], [7.073, 5.297, 17.778], [2.889, 2.882, 23.802], [2.895, 9.565, 22.271], [8.147, 0.467, 21.797], [4.643, 5.718, 21.789], [4.62, 4.559, 18.14], [1.14, 1.729, 23.374], [2.896, 0.441, 23.738], [1.461, 4.382, 18.242], [4.382, 9.694, 18.079], [6.194, 9.87, 20.042], [6.498, 3.331, 18.341], [6.392, 4.314, 22.276], [8.138, 3.19, 21.982], [1.139, 6.98, 23.373], [10.112, 9.67, 19.866], [3.082, 7.019, 19.451], [8.139, 5.717, 21.793], [1.2, 5.847, 19.619], [0.007, 0.548, 16.017], [2.817, 9.696, 20.156], [1.137, 0.471, 21.793], [9.7, 5.17, 17.292], [6.398, 9.566, 22.271], [5.77, 5.958, 16.394], [1.71, 0.668, 16.505], [0.916, 8.845, 14.515], [6.665, 1.022, 15.987], [4.69, 8.018, 14.093], [4.149, 9.981, 13.967], [9.607, 1.629, 14.961], [10.378, 1.264, 13.419], [2.369, 7.621, 15.845], [2.558, 5.991, 15.147], [6.994, 7.261, 15.522], [2.136, 2.736, 12.747], [4.957, 7.314, 17.56], [2.687, 2.025, 16.848], [6.292, 7.174, 19.852], [8.581, 7.372, 14.866], [6.456, 4.565, 20.149], [2.343, 10.245, 15.118], [7.081, 10.342, 17.242], [6.545, 2.712, 16.455], [1.568, 9.87, 17.785], [0.47, 2.534, 12.36], [8.724, 8.156, 13.259], [9.847, 8.236, 15.787]]}, "structure_after_r2SCAN": {"cell_angstrom": [10.5, 10.5, 29.0], "elements": "O O Si O O O O Si O O O Si O O O Si O Si Si O O O O O O O Si O Si Si O O O Si O O Si O Si O Si O O O O Si O O Si O Si O O O O Si O O Si O O Si Si O O Si Si O Si Si O O O O Hf O O O O O O O O O Hf Hf O Hf Hf O O Hf O Hf O O O Hf O Hf Hf O O O O O O Hf Hf O O O Hf Hf O O Hf O Hf O O Hf O O O Hf O O O O Hf Hf O Hf O O O Hf O O O O Hf Hf Ge In Ge O In Ge O O Ge O O O O O Ge O O O O O Ge O O", "tags": "10001001100001100100101100100110101011111001100111110011100001001111001122121112221222121112211211212121222122111212121122221221111222112111212111111111111111111111111", "positions_angstrom": [[6.416, 9.214, 9.824], [10.329, 9.98, 5.416], [3.38, 1.358, 6.119], [6.757, 5.049, 8.313], [0.644, 9.214, 9.972], [6.169, 8.656, 5.616], [4.841, 9.188, 7.798], [4.459, 6.612, 13.098], [7.33, 3.49, 12.583], [3.032, 5.545, 5.191], [8.821, 7.913, 5.492], [7.364, 7.682, 6.159], [7.902, 3.769, 6.344], [4.665, 7.063, 11.584], [3.134, 2.24, 10.376], [0.332, 0.782, 6.234], [10.494, 8.426, 7.524], [4.132, 2.114, 9.124], [10.331, 9.633, 8.613], [9.469, 2.91, 8.34], [8.981, 4.193, 10.477], [4.723, 3.605, 8.94], [4.502, 6.291, 9.182], [5.142, 0.88, 9.481], [10.488, 4.592, 6.636], [1.016, 7.548, 5.225], [10.179, 3.535, 9.624], [3.54, 8.05, 5.853], [9.413, 3.357, 6.779], [3.813, 7.339, 10.25], [9.982, 3.799, 12.833], [0.295, 0.471, 7.838], [0.34, 2.373, 10.543], [10.304, 8.426, 5.894], [2.234, 7.113, 10.45], [1.853, 0.997, 5.798], [1.13, 8.117, 11.108], [8.192, 7.641, 10.446], [3.48, 2.063, 11.97], [9.891, 2.871, 15.572], [10.019, 4.564, 15.554], [9.912, 2.078, 5.912], [6.963, 6.157, 5.856], [5.963, 4.822, 10.851], [0.806, 4.604, 9.109], [3.625, 4.202, 5.957], [1.872, 6.428, 7.356], [1.585, 8.761, 12.531], [7.723, 8.561, 9.2], [3.875, 8.953, 10.039], [5.48, 4.971, 9.328], [0.978, 4.919, 14.971], [3.558, 1.579, 7.726], [3.666, 2.724, 5.267], [4.736, 3.02, 12.371], [5.032, 9.782, 9.28], [3.7, 0.527, 12.248], [4.324, 0.111, 5.652], [2.386, 6.914, 5.872], [5.187, 4.408, 6.324], [7.48, 7.823, 7.759], [8.871, 7.214, 11.84], [4.714, 9.126, 6.197], [2.556, 3.998, 7.18], [10.427, 7.094, 11.492], [8.643, 4.289, 12.05], [5.862, 4.144, 12.315], [5.553, 5.362, 13.416], [6.7, 4.818, 6.701], [1.29, 4.928, 7.592], [8.235, 5.816, 12.269], [8.772, 9.77, 8.977], [6.549, 5.182, 23.371], [1.299, 7.936, 21.61], [3.3, 2.77, 18.102], [1.29, 5.208, 21.419], [3.88, 4.914, 15.587], [2.915, 1.274, 19.418], [8.043, 0.765, 14.431], [4.803, 7.938, 21.599], [4.801, -0.037, 21.414], [6.549, -0.068, 23.366], [2.95, 5.989, 13.245], [3.046, 5.183, 23.365], [10.052, 9.056, 21.908], [8.297, 1.219, 23.003], [3.156, 4.066, 19.817], [8.298, 6.468, 23.001], [1.358, -0.05, 19.375], [5.209, 1.659, 18.477], [8.872, 5.389, 14.761], [4.799, 1.22, 22.997], [4.798, 2.686, 21.608], [4.626, -0.03, 19.33], [8.44, 2.173, 18.381], [10.049, 7.62, 23.435], [0.647, 1.188, 17.926], [6.45, 8.436, 17.819], [6.547, 7.623, 23.422], [4.852, 5.45, 19.362], [4.798, 6.473, 22.992], [8.238, 7.441, 17.958], [6.546, 2.373, 23.432], [5.25, 0.485, 14.772], [1.295, 2.684, 21.608], [10.046, 5.179, 23.371], [8.305, 7.933, 21.61], [10.142, 7.93, 18.083], [10.044, 3.802, 21.901], [10.045, 2.371, 23.428], [1.249, 6.804, 17.833], [10.195, 3.915, 19.727], [8.083, 5.696, 19.237], [3.045, 3.804, 21.901], [9.989, 6.464, 19.494], [3.052, 7.622, 23.422], [3.057, 7.815, 17.618], [10.052, -0.07, 23.38], [10.166, 2.952, 17.987], [7.184, 4.898, 17.423], [3.046, 2.372, 23.428], [3.052, 9.055, 21.897], [8.304, -0.043, 21.423], [4.8, 5.208, 21.415], [4.819, 4.149, 17.756], [1.297, 1.219, 23.0], [3.053, -0.069, 23.364], [1.612, 3.882, 17.874], [4.488, 9.3, 17.658], [6.331, 9.388, 19.577], [6.695, 2.91, 18.027], [6.549, 3.804, 21.902], [8.295, 2.679, 21.608], [1.296, 6.47, 22.999], [10.259, 9.217, 19.61], [3.181, 6.55, 19.221], [8.296, 5.207, 21.419], [1.332, 5.342, 19.279], [0.016, 0.152, 15.602], [2.949, 9.197, 19.729], [1.294, -0.039, 21.419], [9.797, 4.794, 17.137], [6.555, 9.055, 21.897], [5.752, 5.456, 16.104], [1.641, 0.386, 16.37], [0.892, 8.622, 14.464], [6.689, 0.758, 15.586], [4.711, 7.852, 14.063], [4.037, 9.773, 13.775], [9.63, 1.337, 14.654], [10.413, 1.145, 13.106], [2.383, 7.325, 15.631], [2.515, 5.709, 14.924], [6.934, 7.112, 15.577], [2.194, 2.746, 12.739], [4.981, 6.823, 17.33], [2.79, 1.666, 16.511], [6.418, 6.723, 19.526], [8.517, 7.13, 14.871], [6.61, 4.105, 19.786], [2.369, 9.95, 15.019], [7.086, 10.001, 16.774], [6.653, 2.451, 16.094], [1.56, 9.393, 17.49], [0.558, 2.521, 12.26], [8.745, 8.003, 13.306], [9.886, 7.862, 15.755]]}, "run_times": ["melt and quench of 2 cells with the learned potential PET-MAD, 64 runs (167 atoms): 2,345 to 8,513 s each on 4 vCPUs (AMD EPYC, Intel Xeon).", "r²SCAN relaxation, 126 runs (167 atoms): 116 to 744 s each on 16 vCPUs (AMD EPYC, Intel Xeon).", "HSE06 single point, 4 runs (167 atoms): 436 to 985 s each on 16 vCPUs (AMD EPYC, Intel Xeon).", "r²SCAN relaxation (167 atoms): 988 s on 16 vCPUs (Intel Xeon)."]}